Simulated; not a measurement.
{"formula": "SrRuO3", "space_group": "R-3c", "property": "dilute substitutional solute", "of": {"solute": "Co"}, "method": {"name": "r²SCAN supercell, relaxed in a fixed cell and corrected for its strain", "program": "dft", "known_error": "In pure non-magnetic metals, plain r²SCAN missed 22 measured heats of solution by 0.13 eV on average and up to 0.5, 32 changes of volume by 0.6 Å³ and up to 3.8, with transition metals' the worst, and 18 bindings with a vacancy by 0.07 eV and up to 0.2, and all three heats at saturation were 0.3 to 0.7 eV too high; no compound was checked; no magnet was checked in this functional."}, "notes": ["One atom of Co took the place of one of Ru or Sr or O in a ferromagnetic supercell of 60 atoms that repeats every 9.5 Å, and the atoms were relaxed in the fixed cell. Each of three unlike sites was calculated.", "The remaining notes are on the crystal's structure and ground state.", "Without a U, r²SCAN can turn an insulating oxide or halide with moments into a metal.", "r²SCAN can give a metal moments that are too large, or that the real one lacks, and can choose the wrong order."], "caution": "The crystal's structure or ground state is in some doubt; see the notes after the results.", "structure": {"cell": {"a": 5.598, "c": 13.414}, "sites": [["Sr", "6a", 0, 0, 0.25], ["Ru", "6b", 0, 0, 0], ["O", "18e", 0.447, 0, 0.25]], "relaxed_in": "r²SCAN", "starting_structure": "a calculated one from the Open Quantum Materials Database"}, "values": {"replaces": "Ru", "heat_of_solution_from_its_element_eV": -1.98, "chemical_potential_of_the_replaced_atom_for_that_heat_from_its_element_eV": -1.2, "heat_of_solution_at_saturation_eV": -0.18, "change_of_volume_Å3_per_solute_atom": -0.9, "solute_moment_μB": 2.6}, "ground_state": {"method": "r²SCAN", "program": "dft", "energy_above_hull_meV_per_atom": 0, "magnetic_order": "ferromagnetic"}, "notes_on_the_results": {"notes": ["Its heat of solution on Ru is −1.98 eV, counted from ferromagnetic fcc Co (space group Fm-3m, lower in r²SCAN than its usual form), so dissolving it gives off heat. That is for the growth of the host that favours the solute most, with a chemical potential, counted from the element at 0 K, of −1.20 eV for Ru, in equilibrium with solid Sr₅Ru₄O₁₅ (structure by analogy). The heat would be 0.79 eV on Sr and 4.36 eV on O, in the growth that favours each. So those differences needn't be site preferences. The Co prefers the site of Ru to that of Sr by 2.77 eV where the host is grown poorest in Ru or Sr, and the site of Ru to that of Sr by 2.67 eV where it is poorest in O. At saturation the heat on Ru is −0.18 eV, with chemical potentials, counted from the elements at 0 K, of −0.59 eV for Co and 0.00 eV for Ru, in equilibrium with solid Sr₃CoRu₂O₉ from Alexandria. That heat depends on how stable solid Sr₃CoRu₂O₉ really is, for which only a predicted structure was used. With little or no cost even then, it may dissolve far beyond the dilute limit, or form a compound that isn't listed. r²SCAN puts the magnetic metal Co too low in energy beside many of its compounds, so a heat that is counted from it may be some tenths of an eV too high, above all where the solute loses its moment.", "With the Co on Ru, relaxing moves the nearest atoms: 6 O by 0.03 Å outwards. The Co stays on the site, and as nearest neighbours has 6 O at 2.02 Å. By the cell's stress and the host's bulk modulus, each atom of Co would shrink the crystal by 0.9 Å³, or 8% of a mean atom's volume. The Co has a moment of 2.63 μB, along the host's. It changes the crystal's net moment by +3.00 μB.", "On Sr the Co would change the volume by −7.2 Å³, ends 0.59 Å off the site, has a moment of 2.62 μB along the host's, and has 6 O at 2.21 to 2.28 Å. On O it would change the volume by +12.7 Å³, ends 0.78 Å off the site, has a moment of 1.42 μB along the host's, and has 2 O at 1.93 Å and 2 Ru at 2.19 Å.", "No site between the atoms was calculated. Each cell was relaxed again after the Co had been pushed 0.3 Å off its place, so that no symmetry could hold it. That lowered the cell's energy by 0.21 eV for the lone Co on Sr and 0.66 eV for the lone Co on O, and the results above are for those forms. A lower form may still have been missed. Zero-point motion and the entropy of vibrations are left out.", "The remaining notes are on the crystal's structure and ground state.", "The Ru ions lie on a symmetry axis and, by a rough count from the net moment, may have their d level partly filled, and no run started from a Jahn–Teller distortion that alternates from ion to ion. So r²SCAN could have missed a gap that needs such a distortion, or an order of the orbitals or charges.", "The ground state leaves out spin–orbit coupling, which is strong on Ru, and can change or remove the moments, and with them the order and any gap."]}, "run_times": {"this_property": ["Choice of a supercell: 2 s on 16 vCPUs (AMD EPYC).", "r²SCAN single point, 18 runs (spin-polarised): from 17 s (10 atoms, 1,296 k-points) to 15 min (60 atoms, 6×6×6 k-mesh) on 16 vCPUs, summing to 63 min.", "r²SCAN relaxation in a fixed cell, 14 runs (60 atoms, 3×3×3 k-mesh, spin-polarised): from 37 s (4 steps) to 4.6 min (10 steps) on 16 vCPUs, summing to 31 min.", "Together these used 25 vCPU-hours.", "Its runs, timed or not, include those on the perfect crystal, but not any shared ones behind its elements' energies and its competing phases."]}}